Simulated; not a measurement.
{"formula": "CuZnSnO4", "space_group": "Imma", "property": "relaxed structure and formation energy", "method": {"name": "r²SCAN+U (U = 3 eV on Cu)", "program": "dft", "known_error": "On oxides, oxysalts and halides of mono- and divalent Cu in our tests, each left out of the fit of its elements' energies, it missed measured formation enthalpies by 0.02 eV per atom on average. Its competing phases and elements may have used any of our builds. Put on one zero, their energies agreed within 0.13 meV per atom in nine of ten, but about one magnetic run in fifty ended in another state."}, "notes": ["A learned potential took the relaxation's first steps, and DFT finished it. No distortion of lower symmetry was looked for, except any that an order of spins or orbitals brings, so the crystal may be unstable against one.", "The values with spin–orbit coupling rest on a further run, with no atom moved and the spins started along c. All the others leave it out.", "The hull is built from a list of measured and predicted phases of these elements, in the same method. Most of those were relaxed by a learned potential and then loosely by DFT, which in a few left the potential's cell as it was.", "The energies of the metals with a U, and of O₂, F₂ and Cl₂, each have a shift that is fitted to measured formation enthalpies.", "A label such as O1 counts that element's sites, in the structure's order.", "Our list of phases has no other structure of this formula, so none was compared.", "Its gap is called direct or indirect in the zone of the magnetic cell, which is twice as large as the crystal's primitive cell and folds its bands.", "In our tests on ten oxides and oxychlorides of divalent Cu, the gap in r²SCAN with a U missed measured ones by 0.4 eV on average, and was from 1.0 too narrow to 0.4 too wide.", "r²SCAN+U can choose the wrong magnetic order, or give one to a crystal that really has none."], "caution": "Some of these results are doubtful; see the notes after them.", "values": {"formation_energy_eV_per_atom": -1.54, "energy_above_hull_meV_per_atom": 24, "band_gap_eV": 1.78, "gap_is_direct": true, "least_direct_gap_eV": 1.78, "density_g_per_cm3": 6.41, "volume_Å3_per_atom": 11.54, "magnetic_order": "antiferromagnetic", "kind_of_order_is_decided_in_this_method": true, "net_moment_μB_per_formula_unit": 0.0, "formation_energy_with_spin_orbit_eV_per_atom": -1.537, "band_gap_with_spin_orbit_eV": 1.78, "dimensions_of_bonding": 3, "is_polar": false, "nearest_neighbours_Å": {"Zn–O": 1.98, "Cu–O": 2.0, "Sn–O": 2.06}, "neighbours": {"Cu": "6 O (4 at 2.00 and 2 at 2.39 Å) [CuO₆ octahedron, uneven bonds, angles 83 to 97°]", "Zn": "4 O (2 at 1.98 and 2 at 2.02 Å) [ZnO₄ tetrahedron, angles 101 to 115°]", "Sn": "6 O (4 at 2.06 and 2 at 2.08 Å) [SnO₆ octahedron, angles 84 to 96°]", "O1": "2 Cu at 2.00 Å, 1 Zn at 2.02 Å and 1 Sn at 2.08 Å", "O2": "1 Zn at 1.98 Å, 2 Sn at 2.06 Å and 1 Cu at 2.39 Å"}, "shortest_distances_of_other_pairs_Å": {"Cu–Cu": 2.91, "Sn–Sn": 3.06, "Cu–Sn": 3.1, "Zn–Zn": 3.41, "Cu–Zn": 3.51, "Zn–Sn": 3.51}, "lowest_mixture_of_other_formulas": [{"formula": "SnO2", "space_group": "P4_2/mnm", "share_of_atoms": 0.429, "formation_energy_eV_per_atom": -1.968, "structure_is_from": "the Materials Project"}, {"formula": "CuO", "space_group": "C2/c", "share_of_atoms": 0.286, "formation_energy_eV_per_atom": -0.813, "structure_is_from": "the Materials Project"}, {"formula": "ZnO", "space_group": "P6_3mc", "share_of_atoms": 0.286, "formation_energy_eV_per_atom": -1.71, "structure_is_from": "the Materials Project"}], "energy_above_that_mixture_meV_per_atom": 24}, "structure": {"cell": {"a": 5.81, "b": 6.129, "c": 9.075}, "sites": [["Cu", "4c", 0.25, 0.25, 0.25], ["Zn", "4e", 0, 0.25, 0.6519], ["Sn", "4a", 0, 0, 0], ["O", "8h", 0, 0.0277, 0.2286], ["O", "8i", 0.237, 0.25, 0.9866]], "relaxed_in": "r²SCAN+U (U = 3 eV on Cu)", "before_relaxation": {"source": "a calculated one from the Alexandria database", "space_group": "Imma", "cell": {"a": 5.876, "b": 6.202, "c": 9.275}, "sites": [["Cu", "4c", 0.25, 0.25, 0.25], ["Zn", "4e", 0, 0.25, 0.6535], ["Sn", "4a", 0, 0, 0], ["O", "8h", 0, 0.0292, 0.2276], ["O", "8i", 0.2376, 0.25, 0.9849]]}}, "notes_on_the_results": {"notes": ["Through its 6 O, Cu shares edges with 2 Cu and 4 Sn, and corners with 6 Zn. Through its 4 O, Zn shares corners with 6 Cu and 6 Sn. Through its 6 O, Sn shares edges with 4 Cu and 2 Sn, and corners with 6 Zn.", "The formation energy is relative to Cu's fitted energy, hcp Zn, grey Sn and O₂'s fitted energy.", "Occupations of the d shells' natural orbitals, out of 1 for each spin, with U = 3 eV on Cu: Cu, majority 1.00 × 3, 0.99 × 2 and minority 1.00 × 3, 0.99, 0.33.", "The electrons with a U may settle in several states, and this is the lowest that a search found in this cell."]}, "run_times": {"relaxation_and_ground_state": ["The learned potential PET-MAD, first guess at the structure, which DFT may not use (14 atoms): 13 s on 4 vCPUs (AMD EPYC).", "r²SCAN+U single point, 10 runs: from 7 s (14 atoms, 72 k-points, light settings) to 26 s (28 atoms, 36 k-points, spin-polarised, light settings) on 4 vCPUs (AMD EPYC), summing to 2.8 min.", "r²SCAN+U single point, 9 runs (spin-polarised): from 10 s (28 atoms, 32 k-points, light settings) to 40 s (28 atoms, 128 k-points) on 16 vCPUs (AMD EPYC), summing to 2.7 min.", "r²SCAN+U search for the lowest filling of the orbitals, 2 runs (spin-polarised, light settings): 7 s (14 atoms, 16 k-points) and 28 s (28 atoms, 15 k-points) on 4 vCPUs (AMD EPYC).", "r²SCAN+U relaxation (14 atoms, 72 k-points, spin-polarised, 6 steps): 13 s on 16 vCPUs (AMD EPYC).", "r²SCAN+U single point with band energies, 3 runs (28 atoms, spin-polarised): from 14 s (24 k-points, bands at 11 k-points) to 46 s (128 k-points, bands at 80 k-points) on 16 vCPUs (AMD EPYC), summing to 83 s.", "r²SCAN+U+SOC single point with band energies (28 atoms, 24 k-points, bands at 11 k-points): 3.2 min on 16 vCPUs (AMD EPYC).", "Together these used 2.2 vCPU-hours."]}}